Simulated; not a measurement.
{"formula": "Y2O3", "space_group": "Pbca", "property": "effective masses", "method": {"name": "r²SCAN without spin–orbit coupling or phonons, as the bare bands' conductivity masses, averaged over each edge's carriers at 300 K", "program": "The DFT code and BoltzTraP2 26.3.1", "known_error": "We have no test on bands as narrow as its holes', whose masses depend strongly on the functional, and whose real carriers often hop as small polarons, while in our tests the electrons' masses of 12 semiconductors were 8% off HSE06's."}, "notes": ["A carrier's mass is the harmonic mean over directions.", "The distance to the next band is the least at one k-point, among the states within 0.1 eV of the edge.", "Coordinates of k are in the reciprocal axes of the conventional cell.", "The remaining notes are on the crystal's structure and ground state.", "The gap in r²SCAN is typically 20 to 30% too narrow, by our tests."], "caution": "The crystal's structure or ground state is in some doubt; see the notes after the results.", "structure": {"cell": {"a": 5.775, "b": 5.945, "c": 16.665}, "sites": [["Y", "8c", 0.0022, 0.2079, 0.0705], ["Y", "8c", 0.0049, 0.2391, 0.8176], ["O", "8c", 0.1421, 0.6578, 0.5528], ["O", "8c", 0.1448, 0.1248, 0.2005], ["O", "8c", 0.2075, 0.5184, 0.875]], "relaxed_in": "r²SCAN", "starting_structure": "a calculated one from the Materials Project"}, "values": {"electron_mass_mₑ": 2.0, "electron_masses_by_direction_mₑ": {"along a": 1.3, "along b": 2.2, "along c": 3.4}, "electron_density_of_states_mass_mₑ": 2.9, "effective_density_of_conduction_states_at_300_K_per_cm3": 1.2e+20, "conduction_bottom_at": "Γ", "distance_to_the_next_conduction_band_eV": 0.0, "hole_mass_mₑ": 4.0, "hole_masses_by_direction_mₑ": {"along c": 3.2, "along a": 4.4, "along b": 4.7}, "hole_density_of_states_mass_mₑ": 8.0, "effective_density_of_valence_states_at_300_K_per_cm3": 5.7e+20, "valence_top_at": "near k = (0, 0.33, 0)", "distance_to_the_next_valence_band_eV": 0.0}, "ground_state": {"method": "r²SCAN", "program": "dft", "energy_above_hull_meV_per_atom": 58, "magnetic_order": "none"}, "notes_on_the_results": {"notes": ["The remaining notes are on the crystal's structure and ground state.", "The crystal lies 58 meV per atom above another structure of this formula, a measured one (COD 1513300) in space group Ia-3."]}, "run_times": {"this_property": ["r²SCAN single point with band energies, 6 runs (40 atoms, 18 k-points): from 9 s (bands at 27 k-points) to 2.1 min (bands at 167 k-points) on 16 vCPUs, summing to 6.6 min.", "r²SCAN single point with band energies (40 atoms, 18 k-points, bands at 1 k-point): 37 s on 4 vCPUs (Intel Xeon).", "BoltzTraP2, band interpolation and Boltzmann transport (40 atoms, 24 bands, 595 irreducible k-points): 13 s on 4 vCPUs (AMD EPYC).", "Together these used 1.8 vCPU-hours."]}}